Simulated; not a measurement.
{"formula": "CoVO3", "space_group": "P-1", "property": "relaxed structure and formation energy", "method": {"name": "r²SCAN+U (U = 2.3 eV on Co and 1 eV on V)", "program": "dft", "known_error": "On oxides and halides with a U in our tests, it missed measured formation enthalpies by 0.03 eV per atom and volumes by 1% on average. Its competing phases and elements may have used any of our builds. Put on one zero, their energies agreed within 0.13 meV per atom in nine of ten, but about one magnetic run in fifty ended in another state."}, "notes": ["A learned potential took the relaxation's first steps, and DFT finished it. No distortion of lower symmetry was looked for, except any that an order of spins or orbitals brings, so the crystal may be unstable against one.", "The hull is built from a list of measured and predicted phases of these elements, in the same method. Most of those were relaxed by a learned potential and then loosely by DFT, which in a few left the potential's cell as it was.", "The energies of the metals with a U, and of O₂, F₂ and Cl₂, each have a shift that is fitted to measured formation enthalpies.", "A label such as O1 counts that element's sites, in the structure's order.", "The formation energy is relative to Co's fitted energy, V's fitted energy and O₂'s fitted energy.", "Its gap is called direct or indirect in the zone of the magnetic cell, which is twice as large as the crystal's primitive cell and folds its bands.", "In our tests on oxides, the gap in r²SCAN with a U missed measured ones by 0.5 eV on average, and was about as often too wide as too narrow.", "r²SCAN+U can choose the wrong magnetic order, or give one to a crystal that really has none."], "caution": "Some of these results are doubtful; see the notes after them.", "values": {"formation_energy_eV_per_atom": -2.004, "energy_above_hull_meV_per_atom": 15, "band_gap_eV": 1.35, "gap_is_direct": false, "least_direct_gap_eV": 1.36, "density_g_per_cm3": 5.21, "volume_Å3_per_atom": 10.06, "magnetic_order": "antiferromagnetic", "kind_of_order_is_decided_in_this_method": true, "net_moment_μB_per_formula_unit": 0.0, "dimensions_of_bonding": 3, "is_polar": false, "nearest_neighbours_Å": {"V–O": 1.78, "Co–O": 2.0}, "neighbours": {"Co": "6 O at 2.00 to 2.24 Å [CoO₆ octahedron, uneven bonds, angles 74 to 104°]", "V": "6 O at 1.78 to 2.14 Å [VO₆ octahedron, uneven bonds, angles 80 to 103°]", "O1": "2 V at 1.78 and 2.14 Å and 2 Co at 2.05 and 2.22 Å", "O2": "2 V at 1.87 and 2.00 Å and 2 Co at 2.00 and 2.24 Å", "O3": "2 V at 1.95 and 1.97 Å and 2 Co at 2.04 and 2.09 Å"}, "shortest_distances_of_other_pairs_Å": {"V–V": 2.86, "Co–V": 2.88, "Co–Co": 2.92}, "lowest_mixture_of_other_formulas": [{"formula": "Co3V2O8", "space_group": "Cmce", "share_of_atoms": 0.65, "formation_energy_eV_per_atom": -1.917, "structure_is_from": "the Materials Project"}, {"formula": "CoV2O4", "space_group": "C2/m", "share_of_atoms": 0.35, "formation_energy_eV_per_atom": -2.209, "structure_is_from": "the Materials Project"}], "energy_above_that_mixture_meV_per_atom": 15}, "structure": {"cell": {"a": 4.921, "b": 5.04, "c": 5.415, "alpha": 62.44, "beta": 89.76, "gamma": 61.56}, "sites": [["Co", "2i", 0.15, 0.2125, 0.4296], ["V", "2i", 0.3553, 0.7841, 0.0524], ["O", "2i", 0.0739, 0.711, 0.2341], ["O", "2i", 0.2696, 0.6686, 0.7652], ["O", "2i", 0.4647, 0.9857, 0.2386]], "relaxed_in": "r²SCAN+U (U = 2.3 eV on Co and 1 eV on V)", "before_relaxation": {"source": "a calculated one from the Materials Project", "space_group": "P-1", "cell": {"a": 4.995, "b": 5.116, "c": 5.503, "alpha": 62.31, "beta": 89.79, "gamma": 61.35}, "sites": [["Co", "2i", 0.1482, 0.2135, 0.4274], ["V", "2i", 0.3521, 0.7909, 0.0458], ["O", "2i", 0.0719, 0.7086, 0.2337], ["O", "2i", 0.2696, 0.6723, 0.7631], ["O", "2i", 0.4627, 0.9892, 0.2377]]}}, "notes_on_the_results": {"notes": ["Through its 6 O, Co shares a face with 1 V, edges with 3 Co, and corners with 9 V. Through its 6 O, V shares a face with 1 Co, edges with 3 V, and corners with 9 Co.", "No other structure of this formula was found to lie lower.", "Occupations of the d shells' natural orbitals, out of 1 for each spin, with U = 2.3 eV on Co and 1 eV on V: Co, majority 1.00 × 2, 0.99, 0.98 × 2 and minority 0.99, 0.98, 0.14, 0.10, 0.05; V, majority 0.97, 0.36, 0.29, 0.25, 0.24 and minority 0.32, 0.27, 0.18 × 2, 0.12.", "The electrons with a U may settle in several states, and this is the lowest that a search found in this cell."]}, "run_times": {"relaxation_and_ground_state": ["The learned potential PET-OMat, first guess at the structure, which DFT may not use (10 atoms): 10 s on 4 vCPUs (Intel Xeon).", "r²SCAN+U single point, 15 runs: from 15 s (10 atoms, 5×5×5 k-mesh, light settings) to 28 s (20 atoms, 32 k-points, spin-polarised, light settings) on 4 vCPUs (AMD EPYC), summing to 5.7 min.", "r²SCAN+U single point, 26 runs (spin-polarised): from 11 s (20 atoms, 72 k-points, light settings) to 20 s (20 atoms, 224 k-points) on 16 vCPUs, summing to 6.1 min.", "r²SCAN+U search for the lowest filling of the orbitals, 2 runs (spin-polarised, light settings): 23 s (20 atoms, 18 k-points) and 89 s (10 atoms, 3×3×3 k-mesh) on 4 vCPUs (AMD EPYC).", "r²SCAN+U relaxation, 4 runs (spin-polarised): from 26 s (10 atoms, 448 k-points, 2 steps) to 40 s (20 atoms, 60 k-points, 12 steps) on 16 vCPUs (AMD EPYC), summing to 2.2 min.", "r²SCAN+U single point with band energies, 3 runs (20 atoms, 224 k-points, spin-polarised): from 35 s (bands at 67 k-points) to 49 s (bands at 178 k-points) on 16 vCPUs (AMD EPYC), summing to 2.0 min.", "Together these used 3.3 vCPU-hours."]}}